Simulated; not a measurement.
{"formula": "Ba4LaTa3O12", "space_group": "Im-3m", "property": "band gap", "method": {"name": "HSE06, without phonons or spin–orbit coupling, but for the values that name the coupling", "program": "dft", "known_error": "In our tests HSE06 closed several narrow gaps, of up to 0.3 eV, and an optical one of 0.75 eV. A zero can also be false where the real crystal has a lower symmetry."}, "notes": ["The calculation keeps the crystal's symmetry, so it could miss a gap that needs orbitals or charges to order, or atoms to pair."], "values": {"band_gap_eV": 0.0, "band_gap_with_spin_orbit_eV": 0.0}, "structure": {"cell": {"a": 8.447}, "sites": [["Ba", "8c", 0.25, 0.25, 0.25], ["La", "2a", 0, 0, 0], ["Ta", "6b", 0, 0.5, 0.5], ["O", "12d", 0.25, 0, 0.5], ["O", "12e", 0.2712, 0, 0]], "relaxed_in": "r²SCAN", "starting_structure": "a calculated one from the Alexandria database"}, "ground_state": {"method": "r²SCAN", "program": "dft", "energy_above_hull_meV_per_atom": 100, "band_gap_eV": 0.0, "band_gap_with_spin_orbit_eV": 0.0, "magnetic_order": "none"}, "notes_on_the_results": {"notes": ["When HSE06 is made self-consistent with spin–orbit coupling, there is still no gap.", "The remaining notes are on the crystal's structure and ground state.", "The ground state's Fermi level lies about 0.6 eV above a gap of about 3.4 eV, with 2 electrons between them for every 20 atoms."]}, "run_times": {"this_property": ["HSE06 single point with band energies (20 atoms, 4×4×4 k-mesh, bands at 1 k-point): 59 s on 16 vCPUs (Intel Xeon).", "HSE06 single point (20 atoms, 4×4×4 k-mesh): 42 s on 16 vCPUs (Intel Xeon).", "r²SCAN+SOC single point with band energies (20 atoms, 5×5×5 k-mesh, with a search for the band edges over many further k-points): 22 s on 16 vCPUs (Intel Xeon).", "HSE06+SOC single point (20 atoms, 4×4×4 k-mesh): 5.4 min on 32 vCPUs (Intel Xeon).", "Together these used 3.4 vCPU-hours."]}}